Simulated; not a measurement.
{"formula": "LaTiNbO6", "space_group": "Pna2_1", "property": "elastic stiffness", "method": {"name": "r²SCAN, from the stresses under small strains with the atoms relaxed, at 0 K", "program": "dft", "known_error": "In our tests of r²SCAN on semiconductors and insulators without moments, the bulk modulus was typically 6% from the measured one (167 crystals), and the shear modulus 4%, mostly too high (57)."}, "notes": ["The remaining notes are on the crystal's structure and ground state.", "In a wide-gap oxide of Ti, V, Nb, Ta, Mo or W, the gap in r²SCAN is typically 0 to 15% below the measured edge of absorption, by our tests."], "caution": "Some of these results are doubtful; see the notes after them.", "values": {"bulk_modulus_GPa": null, "shear_modulus_GPa": null, "young_modulus_GPa": null, "poisson_ratio": null, "elastically_stable": null, "elastic_constants_GPa": null, "density_g_per_cm3": 5.5}, "structure": {"cell": {"a": 10.986, "b": 5.453, "c": 7.567}, "sites": [["La", "4a", 0.0407, 0.0421, 0], ["Ti", "4a", 0.141, 0.5328, 0.2619], ["Nb", "4a", 0.1476, 0.5346, 0.7484], ["O", "4a", 0.0267, 0.2734, 0.7136], ["O", "4a", 0.0275, 0.2716, 0.2847], ["O", "4a", 0.1244, 0.6482, 0.4966], ["O", "4a", 0.1442, 0.4599, -0.0014], ["O", "4a", 0.2091, 0.8662, 0.194], ["O", "4a", 0.212, 0.8715, 0.8015]], "relaxed_in": "r²SCAN", "starting_structure": "a calculated one from the Materials Project"}, "ground_state": {"method": "r²SCAN", "program": "dft", "energy_above_hull_meV_per_atom": 0, "magnetic_order": "none"}, "notes_on_the_results": {"notes": ["Two cells with opposite strains lie on average 0.31 meV per atom lower than they would if their stress were linear in the strain, so the stresses give no reliable elastic constants. That happens where the structure is a shallow saddle at 0 K, so that a small strain of either sign tips its atoms off their places.", "A linear fit to the stresses all the same gives, in GPa, C₁₁ = 242, C₁₂ = 136, C₁₃ = 96.6, C₂₂ = 280, C₂₃ = 124, C₃₃ = 255, C₄₄ = 100, C₅₅ = 54.5, C₆₆ = 89.7 (atoms relaxed under strains of about 1%, x along a and y in the plane of a and b). Hill's mean of those gives a bulk modulus of 164 GPa and a shear modulus of 74.9 GPa. These numbers may be far off, and don't count as results."]}, "run_times": {"this_property": ["r²SCAN relaxation in a fixed cell for the elastic constants, 7 runs (36 atoms, 48 k-points): from 14 s (2 steps) to 3.9 min (9 steps) on 16 vCPUs, summing to 17 min."]}}